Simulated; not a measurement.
{"material": "ZrO2 with Ge on 3.12% of the cation sites and Sn on 3.12% of the cation sites, stress-free", "wanted": "its permittivity, stiffness and piezoelectric constants", "series": ["Fluorite oxides with 1 Ge on cation sites and 1 Sn on cation sites, in a cell of 32 formula units, stress-free: the host changes", "ZrO2 with 1 Ge on cation sites and 1 X on cation sites, in a cell of 32 formula units, stress-free: the element X changes", "ZrO2 with n Ge on cation sites and n Sn on cation sites, in a cell of 32 formula units, stress-free: the number n changes"], "method": "Plane-wave PAW DFT in our DFT code, at 0 K, in a neutral periodic cell of 32 formula units, Zr30GeSnO64, with a smooth cutoff centred at 570 eV (510 in HSE06). Structures were searched with the learned potential PET-MAD, and relaxed on the forces of r²SCAN+rVV10. The cations are in one fixed quasi-random arrangement. The search for the tetragonal phase leans against forms in which Hf and Zr lose their eighth bond, so such a form can lie lower. The cell's edges are relaxed and its angles held, but for the monoclinic one. Values in r²SCAN, PBEsol, LDA and HSE06 are each relaxed again in that functional, on its own lattice. Gaps are between the last filled and the first empty level on four k-points that include Γ, after a search for lower electronic states. Optical permittivities and Born charges are by perturbation theory, on k-points that our DFT code refines. The ions' harmonic response, the stiffness and the Berry phases are by finite differences on the k-point (¼, ¼, ¼), and in HSE06 on those four points.", "definitions": "Permittivities are relative and at fixed strain, stiffnesses are at fixed field, and piezoelectric constants are the proper ones. All are those of one domain, with no part from moving walls, hopping defects or a change of phase. Axes 1, 2 and 3 are x, y and z, which lie along or near each cell's a, b and c. In the polar phase a is the long axis, and c points along the polarisation as counted from the fluorite structure. The tetragonal phase has a cell like the fluorite's, and its fourfold axis is that of its largest shift, which is usually a. d33f is along c, with the plane across it clamped. A mean is a third of the trace. The effective polar frequency is that at which one vibration with all the Born charges' strength would give the ions' part of the permittivity. The shifts are means along axis 3, for a field or a strain along it, and linearity is tested only there. Coordinations are Hoppe's effective ones.", "known_errors": ["Mean errors of r²SCAN+rVV10 against measurements at room temperature, with marks that were set beforehand: monoclinic and polar fluorites' static permittivity, 17% on 4 values (mark 25%); bulk yttria-stabilised zirconia's static permittivity, 21% on 4 values (mark 20%) and 44% on 1 change with doping, which misses; doped tetragonal and cubic films' static permittivity, 41% on 6 values (mark 25%), which misses; yttria-stabilised zirconia's optical permittivity, 9% on 1 value (mark 10%).", "For HfO2 and its alloys alone, the sizes were off by these amounts: static permittivity −31 to +145% (8 values).", "For ZrO2 and its alloys alone, the sizes were off by these amounts: static permittivity −11 to +27% (6 values); optical permittivity +9% (1 value).", "Laboratories differ by up to about half on these permittivities. Stiffnesses, piezoelectric constants, strained films and uncompensated vacancies weren't checked against measurements.", "Against denser k-meshes, in one or two doped cells, the semilocal permittivities, stiffnesses and e33 moved by 0.2% at most, and the shears' e by under 2%, but the one k-point splits tetragonal HfO2's two equal principal values by up to 6%.", "In 16 polar cells VASP, along our DFT code's patterns of shifts, differed on average by 2.9% in the ions' part of ε33, 3.7% in e33 and 0.6% in C33.", "In 3 doped hafnias, the standard deviation between two or three quasi-random arrangements was 0 to 2% in the monoclinic phase's mean static permittivity, 1 to 5% in the polar one's, 18 to 39% in the tetragonal one's and 7 to 43% in e33.", "In 5 doped zirconias, the standard deviation between two or three quasi-random arrangements was 0 to 1% in the monoclinic phase's mean static permittivity, 1 to 10% in the polar one's, 2 to 7% in the tetragonal one's and 3 to 32% in e33."], "phases": {"polar orthorhombic (Pca2₁)": {"mean_static_permittivity": {"r²SCAN+rVV10": 25.6, "r²SCAN": 26.5, "PBEsol": 26.7, "LDA": 24.9, "HSE06": 25.6}, "static_permittivity_11_22_33": {"r²SCAN+rVV10": [20.7, 27.3, 28.7], "r²SCAN": [21.0, 28.9, 29.7], "PBEsol": [22.0, 29.0, 29.2], "LDA": [20.8, 26.7, 27.0], "HSE06": [20.3, 27.9, 28.5]}, "mean_optical_permittivity": {"r²SCAN+rVV10": 5.01, "r²SCAN": 4.98, "PBEsol": 5.48, "LDA": 5.46, "HSE06": 4.64}, "e33_C_per_m2": {"r²SCAN+rVV10": -2.01, "r²SCAN": -1.83, "PBEsol": -1.85, "LDA": -1.98, "HSE06": -1.74}, "e31_C_per_m2": {"r²SCAN+rVV10": -2.45, "r²SCAN": -2.69, "PBEsol": -2.23, "LDA": -1.72, "HSE06": -2.72}, "e32_C_per_m2": {"r²SCAN+rVV10": -2.2, "r²SCAN": -2.16, "PBEsol": -2.04, "LDA": -1.92, "HSE06": -2.02}, "e15_C_per_m2": {"r²SCAN+rVV10": -0.37, "r²SCAN": -0.43, "PBEsol": -0.36, "LDA": -0.25, "HSE06": -0.47}, "e24_C_per_m2": {"r²SCAN+rVV10": 0.79, "r²SCAN": 0.85, "PBEsol": 0.81, "LDA": 0.82, "HSE06": 0.77}, "d33_pm_per_V": {"r²SCAN+rVV10": -3.1, "r²SCAN": -2.4, "PBEsol": -2.8, "LDA": -3.6, "HSE06": -2.2}, "d31_pm_per_V": {"r²SCAN+rVV10": -5.9, "r²SCAN": -7.8, "PBEsol": -5.2, "LDA": -2.5, "HSE06": -8.5}, "d32_pm_per_V": {"r²SCAN+rVV10": -3.1, "r²SCAN": -2.9, "PBEsol": -3.0, "LDA": -2.9, "HSE06": -2.3}, "d15_pm_per_V": {"r²SCAN+rVV10": -5.2, "r²SCAN": -6.7, "PBEsol": -5.1, "LDA": -3.1, "HSE06": -7.7}, "d24_pm_per_V": {"r²SCAN+rVV10": 9.5, "r²SCAN": 10.7, "PBEsol": 10.5, "LDA": 9.8, "HSE06": 9.4}, "d33f_pm_per_V": {"r²SCAN+rVV10": -5.46, "r²SCAN": -4.94, "PBEsol": -5.16, "LDA": -5.35, "HSE06": -4.53}, "C11_C22_C33_GPa": {"r²SCAN+rVV10": [315, 372, 371], "r²SCAN": [287, 368, 373], "PBEsol": [314, 362, 360], "LDA": [362, 383, 373], "HSE06": [278, 382, 386]}, "C23_C13_C12_GPa": {"r²SCAN+rVV10": [122, 88, 118], "r²SCAN": [122, 79, 106], "PBEsol": [122, 94, 122], "LDA": [130, 114, 146], "HSE06": [126, 75, 103]}, "C44_C55_C66_GPa": {"r²SCAN+rVV10": [83, 74, 113], "r²SCAN": [80, 65, 104], "PBEsol": [77, 71, 109], "LDA": [83, 82, 120], "HSE06": [82, 61, 103]}, "Hill_bulk_and_shear_moduli_GPa": {"r²SCAN+rVV10": [189, 100], "r²SCAN": [180, 95], "PBEsol": [189, 96], "LDA": [210, 104], "HSE06": [180, 95]}, "gap_eV": {"r²SCAN+rVV10": 4.21, "r²SCAN": 4.24, "PBEsol": 3.56, "LDA": 3.59, "HSE06": 5.43}, "lattice_constants_A": {"r²SCAN+rVV10": [5.286, 5.049, 5.077], "r²SCAN": [5.309, 5.061, 5.092], "PBEsol": [5.271, 5.04, 5.067], "LDA": [5.222, 5.006, 5.027], "HSE06": [5.296, 5.045, 5.078]}, "what_explains_them_in_r²SCAN+rVV10": {"volume_per_cation_site_A3": 33.88, "density_g_per_cm3": 6.053, "by_element": {"Ge": {"coordination": 5.5, "bond_A": 1.922, "bader_charge_e": 2.51, "mean_born_charge_e": 4.45, "shift_against_O_pm_per_MV_per_cm": 0.38, "shift_against_O_pm_per_percent_of_strain": -0.18}, "Zr": {"coordination": 6.6, "bond_A": 2.141, "bader_charge_e": 2.69, "mean_born_charge_e": 5.36, "shift_against_O_pm_per_MV_per_cm": 1.0, "shift_against_O_pm_per_percent_of_strain": -1.37}, "Sn": {"coordination": 6.2, "bond_A": 2.099, "bader_charge_e": 2.59, "mean_born_charge_e": 4.59, "shift_against_O_pm_per_MV_per_cm": 1.26, "shift_against_O_pm_per_percent_of_strain": -2.42}, "O": {"coordination": 3.3, "bond_A": 2.129, "bader_charge_e": -1.34, "mean_born_charge_e": -2.65}}, "largest_shear_stress_that_the_held_shape_leaves_GPa": 1.0, "anions'_mean_polar_shift_A": 0.257, "effective_polar_frequency_per_cm": 299, "ions'_part_of_the_permittivity_33": {"linear": 23.7, "between fields of ±1 MV/cm": 23.7}, "with_the_ions_clamped": {"e33_C_per_m2": 0.62, "C33_GPa": 428}, "ions'_part_of_e33_C_per_m2": {"linear": -2.62, "between strains of ±0.5%": -2.62}}}, "tetragonal (P4₂/nmc)": {"mean_static_permittivity": {"r²SCAN+rVV10": 44.1, "r²SCAN": 50.4, "PBEsol": 46.1, "LDA": 36.8, "HSE06": 48.6}, "static_permittivity's_principal_values": {"r²SCAN+rVV10": [18.7, 55.5, 58.0], "r²SCAN": [18.4, 63.9, 69.1], "PBEsol": [20.4, 58.1, 59.9], "LDA": [22.2, 43.0, 45.2], "HSE06": [18.6, 61.2, 66.1]}, "mean_optical_permittivity": {"r²SCAN+rVV10": 5.05, "r²SCAN": 5.02, "PBEsol": 5.53, "LDA": 5.54, "HSE06": 4.69}, "Hill_bulk_and_shear_moduli_GPa": {"r²SCAN+rVV10": [187, 67]}, "gap_eV": {"r²SCAN+rVV10": 4.54, "r²SCAN": 4.55, "PBEsol": 3.9, "LDA": 3.88, "HSE06": 5.72}, "lattice_constants_A": {"r²SCAN+rVV10": [5.211, 5.077, 5.078], "r²SCAN": [5.238, 5.088, 5.087], "PBEsol": [5.184, 5.066, 5.068], "LDA": [5.107, 5.028, 5.036], "HSE06": [5.216, 5.072, 5.07]}, "share_of_Hf_and_Zr_with_eight_bonds_of_those_that_vacancies_allow": {"r²SCAN+rVV10": 1.0, "r²SCAN": 1.0, "PBEsol": 1.0, "LDA": 1.0, "HSE06": 1.0}, "what_explains_them_in_r²SCAN+rVV10": {"volume_per_cation_site_A3": 33.58, "density_g_per_cm3": 6.107, "by_element": {"Ge": {"coordination": 4.0, "bond_A": 1.793, "bader_charge_e": 2.49, "mean_born_charge_e": 3.87, "shift_against_O_pm_per_MV_per_cm": 0.74}, "Zr": {"coordination": 6.6, "bond_A": 2.148, "bader_charge_e": 2.7, "mean_born_charge_e": 5.43, "shift_against_O_pm_per_MV_per_cm": 2.17}, "Sn": {"coordination": 5.7, "bond_A": 2.068, "bader_charge_e": 2.59, "mean_born_charge_e": 4.44, "shift_against_O_pm_per_MV_per_cm": 2.06}, "O": {"coordination": 3.1, "bond_A": 2.125, "bader_charge_e": -1.34, "mean_born_charge_e": -2.67}}, "largest_shear_stress_that_the_held_shape_leaves_GPa": 0.5, "anions'_mean_tetragonal_shift_along_a_b_c_A": [0.28, 0.03, 0.06], "effective_polar_frequency_per_cm": 218, "ions'_part_of_the_permittivity_33": {"linear": 52.5, "between fields of ±1 MV/cm": 52.5}}}, "monoclinic (P2₁/c)": {"mean_static_permittivity": {"r²SCAN+rVV10": 19.7, "r²SCAN": 20.1, "PBEsol": 20.5, "LDA": 19.4, "HSE06": 19.3}, "static_permittivity's_principal_values": {"r²SCAN+rVV10": [16.2, 20.2, 22.6], "r²SCAN": [16.8, 20.6, 23.0], "PBEsol": [17.0, 21.0, 23.5], "LDA": [16.0, 20.0, 22.2], "HSE06": [16.4, 19.7, 21.7]}, "mean_optical_permittivity": {"r²SCAN+rVV10": 4.84, "r²SCAN": 4.81, "PBEsol": 5.28, "LDA": 5.27, "HSE06": 4.48}, "Hill_bulk_and_shear_moduli_GPa": {"r²SCAN+rVV10": [185, 82]}, "gap_eV": {"r²SCAN+rVV10": 3.96, "r²SCAN": 4.03, "PBEsol": 3.35, "LDA": 3.34, "HSE06": 5.2}, "lattice_constants_A": {"r²SCAN+rVV10": [5.332, 5.128, 5.186], "r²SCAN": [5.363, 5.148, 5.181], "PBEsol": [5.319, 5.122, 5.179], "LDA": [5.259, 5.079, 5.153], "HSE06": [5.349, 5.14, 5.161]}, "what_explains_them_in_r²SCAN+rVV10": {"angles_deg": [90.0, 90.0, 98.9], "volume_per_cation_site_A3": 35.03, "density_g_per_cm3": 5.855, "by_element": {"Ge": {"coordination": 5.6, "bond_A": 1.929, "bader_charge_e": 2.51, "mean_born_charge_e": 4.49, "shift_against_O_pm_per_MV_per_cm": 0.76}, "Zr": {"coordination": 6.6, "bond_A": 2.137, "bader_charge_e": 2.68, "mean_born_charge_e": 5.29, "shift_against_O_pm_per_MV_per_cm": 0.57}, "Sn": {"coordination": 6.2, "bond_A": 2.094, "bader_charge_e": 2.6, "mean_born_charge_e": 4.56, "shift_against_O_pm_per_MV_per_cm": 0.63}, "O": {"coordination": 3.3, "bond_A": 2.129, "bader_charge_e": -1.34, "mean_born_charge_e": -2.62}}, "largest_shear_stress_that_the_held_shape_leaves_GPa": 0.5, "effective_polar_frequency_per_cm": 346, "ions'_part_of_the_permittivity_33": {"linear": 15.4, "between fields of ±1 MV/cm": 15.5}}}}, "changes": {"from": "ZrO2, stress-free", "the polar phase's mean static permittivity": {"r²SCAN+rVV10": 0.6, "r²SCAN": 0.7, "PBEsol": 0.3, "LDA": 0.4, "HSE06": 0.8, "methods_agree_on_the_sign": "yes"}, "the polar phase's e33, in C/m²": {"r²SCAN+rVV10": -0.35, "r²SCAN": -0.35, "PBEsol": -0.29, "LDA": -0.2, "HSE06": -0.33, "methods_agree_on_the_sign": "yes"}, "the polar phase's d33 with its plane clamped, in pm/V": {"r²SCAN+rVV10": -1.03, "r²SCAN": -1.04, "PBEsol": -0.87, "LDA": -0.59, "HSE06": -0.97, "methods_agree_on_the_sign": "yes"}, "the tetragonal phase's mean static permittivity": {"r²SCAN+rVV10": -4.6, "r²SCAN": -6.4, "PBEsol": -5.4, "LDA": -3.4, "HSE06": -3.7, "methods_agree_on_the_sign": "yes"}, "the monoclinic phase's mean static permittivity": {"r²SCAN+rVV10": -0.1, "r²SCAN": 0.0, "PBEsol": -0.1, "LDA": -0.1, "HSE06": 0.1, "methods_agree_on_the_sign": "too close to tell"}}, "r²SCAN+rVV10_structure_of_the_polar_phase": {"cell_A": [[10.573, 0.0, 0.0], [0.0, 10.098, 0.0], [0.0, 0.0, 10.154]], "fractional_positions": {"Ge": "0.9695 0.0042 0.9878", "Zr": "0.9842 0.9905 0.5025; 0.0123 0.7650 0.7591; 0.0204 0.7609 0.2479; 0.9837 0.4903 0.0013; 0.9903 0.4960 0.4960; 0.0140 0.2589 0.7484; 0.0149 0.2521 0.2487; 0.7602 0.9919 0.7499; 0.7705 0.9930 0.2445; 0.7359 0.7520 0.9945; 0.7344 0.7605 0.4980; 0.7677 0.4906 0.2534; 0.7326 0.2609 0.9992; 0.7368 0.2588 0.5009; 0.4890 0.9909 0.9999; 0.4856 0.9910 0.5010; 0.5109 0.7546 0.7485; 0.5184 0.7555 0.2505; 0.4834 0.4884 0.0033; 0.4843 0.4925 0.5012; 0.5129 0.2593 0.7514; 0.5173 0.2579 0.2532; 0.2643 0.9938 0.7542; 0.2697 0.9897 0.2525; 0.2377 0.7564 0.0038; 0.2327 0.7590 0.5055; 0.2620 0.4933 0.7521; 0.2638 0.4887 0.2513; 0.2337 0.2502 0.9990; 0.2351 0.2569 0.5004", "Sn": "0.7715 0.4958 0.7410", "O": "0.8596 0.8627 0.8749; 0.8829 0.8557 0.6244; 0.8653 0.8543 0.3686; 0.9117 0.8774 0.1157; 0.9274 0.5966 0.8258; 0.8173 0.5919 0.5659; 0.9349 0.5904 0.3203; 0.8202 0.5948 0.0778; 0.8582 0.3610 0.8707; 0.8876 0.3609 0.6226; 0.8673 0.3542 0.3735; 0.8854 0.3537 0.1222; 0.9329 0.0921 0.8285; 0.8188 0.0936 0.5770; 0.9331 0.0905 0.3263; 0.8204 0.0904 0.0620; 0.6108 0.8873 0.8720; 0.6333 0.8948 0.6232; 0.6164 0.8946 0.3724; 0.6478 0.8862 0.1219; 0.6798 0.6531 0.8180; 0.5662 0.6611 0.5692; 0.6834 0.6566 0.3226; 0.5683 0.6557 0.0702; 0.6067 0.3869 0.8801; 0.6381 0.3959 0.6310; 0.6163 0.3923 0.3792; 0.6360 0.3934 0.1282; 0.6796 0.1562 0.8231; 0.5679 0.1616 0.5704; 0.6877 0.1588 0.3205; 0.5714 0.1546 0.0771; 0.3603 0.8580 0.8758; 0.3831 0.8577 0.6268; 0.3665 0.8534 0.3770; 0.3988 0.8580 0.1246; 0.4282 0.5916 0.8254; 0.3186 0.5930 0.5760; 0.4332 0.5882 0.3211; 0.3168 0.5888 0.0763; 0.3587 0.3566 0.8763; 0.3852 0.3582 0.6263; 0.3650 0.3561 0.3767; 0.3859 0.3519 0.1264; 0.4318 0.0922 0.8242; 0.3175 0.0906 0.5737; 0.4358 0.0913 0.3246; 0.3193 0.0878 0.0716; 0.0997 0.9027 0.8982; 0.1323 0.8949 0.6359; 0.1156 0.8928 0.3834; 0.1594 0.8693 0.1441; 0.1785 0.6643 0.8233; 0.0664 0.6601 0.5790; 0.1810 0.6514 0.3330; 0.0701 0.6504 0.0753; 0.1099 0.3939 0.8730; 0.1367 0.3933 0.6232; 0.1147 0.3886 0.3726; 0.1349 0.3811 0.1228; 0.1822 0.1622 0.8177; 0.0666 0.1584 0.5719; 0.1834 0.1566 0.3209; 0.0639 0.1356 0.0674"}}, "run_times": ["one phase's search with PET-MAD, and its r²SCAN+rVV10 relaxations in our DFT code, 6 runs (96 atoms): 137 to 447 s each on 8 vCPUs (AMD EPYC, Intel Xeon).", "r²SCAN+rVV10 relaxations and responses to fields and strains, for 3 phases, in our DFT code (96 atoms): 5,756 s on 16 vCPUs (Intel Xeon).", "the phases relaxed again in r²SCAN, in our DFT code, with steps from PET-MAD (96 atoms): 149 s on 8 vCPUs (Intel Xeon).", "r²SCAN relaxations and responses to fields and strains, for 3 phases, in our DFT code (96 atoms): 1,399 s on 16 vCPUs (AMD EPYC).", "the phases relaxed again in PBEsol, in our DFT code, with steps from PET-MAD (96 atoms): 467 s on 8 vCPUs (Intel Xeon).", "PBEsol relaxations and responses to fields and strains, for 3 phases, in our DFT code (96 atoms): 1,196 s on 16 vCPUs (AMD EPYC).", "the phases relaxed again in LDA, in our DFT code, with steps from PET-MAD (96 atoms): 165 s on 8 vCPUs (AMD EPYC).", "LDA relaxations and responses to fields and strains, for 3 phases, in our DFT code (96 atoms): 1,069 s on 16 vCPUs (AMD EPYC).", "HSE06 relaxations and responses to fields and strains, for 3 phases, in our DFT code (96 atoms): 357 s on one H100."]}